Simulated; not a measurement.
{"material": "amorphous SiO₂/largely crystalline HfO₂ with an oxide layer of 50% Lu and 50% Nb, at 3.6×10¹⁴ cations/cm²", "family": "thinner and thicker dipole layers between amorphous silica and largely crystalline hafnia", "design": {"dopant": "Lu", "codopant": "Nb", "share": 50, "cations": 4}, "added_cations_1e14_per_cm2": {"Lu": 1.81, "Nb": 1.81}, "method": "Learned potentials made this structure. NEP89 quenched the two films, and PET-MAD relaxed them, and then, with every mass set to 25 u, melted the middle of the stack at 5000 K, held it at 3200 K for 4.5 ps, cooled it to 1400 K in 9 ps and then to 100 K, and relaxed it. r²SCAN at 500 eV (PAW, Γ point, dipole correction) then relaxed it for up to 12 steps, towards 0.12 eV/Å. Atoms tagged 0 stayed where the potentials put them, and those tagged 2 moved as one body. The undoped stacks' and crystalline oxides' values were calculated beforehand in the DFT code, with the same PAW files. A threshold shift is the vacuum step of a blank, which is the same stack with a layer of HfO₂, less this stack's. The blank's layer has as many cations as this one. What HSE06 adds to the blank is taken from a blank with eight. No cell was tested for whether bonds still join the silica to the hafnia.", "check_against_measurements": "At this dose the method failed its check. With La, Al and Y, mean shifts from the blank were 0.165 V off, where predicting no shift gives 0.166, though the three came out in the measured order. From the stack with no layer, which wasn't the check's zero, they were 0.05 V off. The measured values were interpolated or scaled from other doses, and the other elements and quantities are unchecked at this one. No measured shift was compared for Lu. No measured shift was compared for Nb.", "limits": "There is no silicon channel, gate metal or fixed charge, and the layer was put at the interface by hand. The potentials have no explicit long-range electrostatics. PET-MAD's energies favour large dipoles more than r²SCAN's do, so it probably exaggerates differences between layers. The slab's free faces can set its gap. The melt's height is fixed by an assumed volume for each oxide, which the added thickness mostly repeats.", "note": "This is one small glass. Its step scatters from glass to glass by 0.6 to 1.2 V, depending on the layer, so only the mean of many is a prediction. A state's shares are as the DFT code divides it among the atoms, and another division would give other shares.", "zero_of_the_shifts": "The blank only adds HfO₂ to HfO₂, which should shift nothing, yet its vacuum step lies 0.21 ± 0.05 V from that of the stack with no layer, for an unknown cause. So the zero of these shifts is unsure by about that much, and those from the blank were mostly more negative than the measured ones. This layer's mean shift is negative from the blank and positive from the stack with no layer, so the calculation doesn't show which way it moves a threshold.", "threshold_shift_of_all_cells_V": {"mean": -0.045, "standard_error": 0.076, "cells": 127, "mean_from_the_stack_with_no_layer": 0.175}, "r2SCAN": {"vacuum_step_hafnia_less_silica_eV": -1.254, "slab_gap_eV": 3.697, "highest_filled_state_shares": {"O": 0.94, "Si": 0.0, "Hf": 0.05, "Lu": 0.01, "Nb": 0.0}, "lowest_empty_state_shares": {"O": 0.33, "Si": 0.01, "Hf": 0.05, "Lu": 0.01, "Nb": 0.6}, "threshold_shift_V": -0.611, "largest_force_left_eV_per_angstrom": 0.087, "dopants": {"Lu": {"effective_coordination_number": 4.49, "oxygen_bond_angstrom": 2.145, "share_of_its_oxygens_on_Si": 0.0, "share_of_its_oxygens_on_Hf": 0.89}, "Nb": {"effective_coordination_number": 4.86, "oxygen_bond_angstrom": 1.938, "share_of_its_oxygens_on_Si": 0.2, "share_of_its_oxygens_on_Hf": 0.6}}, "Si_O_Si_bridges": 45, "oxygens_on_one_Si": 6, "O_O_bonds": 0}, "structure_from_the_learned_potentials": {"cell_angstrom": [10.5, 10.5, 28.0], "elements": "O Si O O Si Si O O O O O Si O Si O Si O O Si O O O O Si Si O Si O Si O Si O O O Si Si O O Si O O O Si O Si O Si Si Si O O O Si Si O O O Si O O O O O O O Si O O O O O O O O O Hf Hf O O O O O O O O Hf O O O O O O O Hf O O O O O O Hf Hf O O O O Hf O Hf Hf O O O Hf Hf O O O O Hf O O O Hf O Hf O O O Hf Hf Hf O Hf O Hf O Hf Hf Hf Hf O O Hf O O Lu Nb O O Lu O Nb O O O", "tags": "100000110010011000101101101111001010101110010001001100001110001000001010212211122222122112221212211112211111122111121221112122222222221111221111111111111111", "positions_angstrom": [[8.359, 9.514, 9.63], [5.124, 1.172, 6.225], [5.323, 3.706, 8.563], [8.865, 1.651, 5.928], [7.66, 2.62, 6.447], [10.136, 1.412, 6.898], [9.354, 1.029, 13.552], [4.036, 0.419, 10.514], [8.237, 4.099, 6.194], [4.528, 6.225, 8.569], [0.099, 8.466, 12.12], [8.641, 9.618, 8.055], [7.549, 8.554, 5.203], [2.462, 2.895, 13.603], [2.981, 2.942, 12.058], [0.167, 6.698, 8.589], [8.772, 8.165, 7.353], [3.753, 8.69, 9.03], [3.043, 10.087, 9.449], [9.89, 0.076, 7.776], [9.564, 4.048, 10.11], [2.574, 4.296, 14.364], [0.75, 8.021, 7.793], [9.602, 7.373, 11.509], [1.427, 9.342, 11.818], [2.434, 0.303, 8.088], [7.222, 8.771, 10.53], [8.078, 7.894, 11.567], [2.226, 3.748, 10.869], [3.329, 4.545, 10.02], [5.025, 7.752, 8.613], [9.002, 6.321, 5.384], [6.223, 1.792, 10.254], [10.246, 2.674, 7.926], [0.045, 1.424, 12.499], [6.013, 2.256, 8.76], [1.162, 0.27, 12.5], [3.163, 4.462, 7.165], [10.41, 2.739, 9.598], [0.984, 4.463, 11.688], [6.297, 9.819, 11.297], [3.552, 1.296, 5.844], [1.809, 5.321, 6.863], [2.717, 8.672, 12.519], [9.44, 5.14, 6.412], [1.423, 5.681, 8.416], [2.34, 0.419, 6.479], [9.815, 4.449, 11.69], [8.935, 7.883, 5.744], [7.305, 10.165, 7.33], [1.715, 9.626, 10.26], [0.832, 2.49, 13.55], [4.047, 4.688, 8.557], [1.264, 8.144, 6.243], [5.156, 1.198, 7.863], [0.493, 4.634, 6.143], [6.26, 7.835, 9.648], [5.504, 0.726, 11.252], [10.12, 1.699, 10.918], [9.471, 5.82, 7.89], [0.996, 1.225, 6.073], [10.416, 8.448, 5.34], [9.525, 5.942, 12.26], [2.024, 6.709, 5.997], [6.22, 2.295, 5.735], [6.49, 9.203, 6.282], [7.465, 2.416, 8.051], [5.609, 8.139, 7.137], [10.184, 7.096, 10.034], [2.268, 9.375, 5.956], [1.523, 2.825, 9.736], [5.518, 10.246, 5.547], [4.373, 5.035, 22.747], [1.6, 9.641, 15.285], [6.857, 10.284, 20.979], [8.332, 3.284, 22.366], [6.979, 4.737, 16.08], [3.131, 2.664, 18.409], [8.723, 5.116, 15.421], [1.607, 3.281, 20.981], [4.375, 8.533, 22.744], [6.854, 3.285, 20.984], [9.58, 3.293, 20.779], [4.375, 1.534, 22.744], [2.775, 10.032, 17.592], [5.742, 5.035, 21.274], [4.333, 10.286, 20.787], [5.632, 1.551, 19.113], [8.292, 1.398, 18.694], [1.608, 6.781, 20.983], [1.933, 1.529, 22.794], [9.627, 1.536, 22.733], [5.506, 8.389, 19.169], [0.494, 5.031, 21.266], [9.839, 2.904, 16.867], [7.187, 8.535, 22.795], [1.932, 5.029, 22.796], [4.859, 0.966, 16.703], [0.316, 8.564, 19.006], [8.282, 7.974, 18.768], [1.295, 8.704, 17.067], [0.497, 8.53, 21.263], [4.329, 6.786, 20.788], [7.116, 9.946, 17.698], [8.246, 5.344, 18.448], [7.935, 1.506, 15.469], [8.931, 9.931, 18.676], [9.973, 10.216, 16.938], [10.097, 1.26, 15.657], [0.498, 1.53, 21.263], [7.188, 1.533, 22.794], [4.693, 4.305, 16.723], [8.886, 3.473, 12.599], [7.475, 2.311, 13.562], [1.352, 3.035, 17.818], [1.933, 8.532, 22.794], [3.284, 1.704, 14.331], [6.856, 6.784, 20.984], [1.61, 10.282, 20.978], [6.839, 1.271, 17.138], [6.48, 3.673, 14.482], [6.991, 3.306, 17.598], [9.626, 5.036, 22.74], [8.992, 3.292, 18.732], [9.628, 8.532, 22.735], [8.333, 6.782, 22.367], [4.328, 3.289, 20.789], [9.58, 6.785, 20.778], [7.186, 5.034, 22.797], [3.078, 3.28, 22.373], [8.334, 10.282, 22.364], [5.745, 1.533, 21.272], [9.583, 10.285, 20.778], [3.08, 10.28, 22.37], [2.731, 7.381, 16.502], [4.914, 3.392, 18.567], [0.29, 1.935, 19.128], [9.823, 6.612, 18.646], [3.079, 6.78, 22.373], [5.746, 8.534, 21.272], [3.366, 5.441, 15.839], [5.608, 5.158, 19.208], [0.224, 4.766, 19.045], [6.582, 6.841, 18.533], [1.332, 6.982, 14.281], [5.917, 1.4, 12.679], [4.608, 10.18, 18.621], [3.221, 0.439, 15.751], [1.503, 1.666, 16.262], [4.081, 9.554, 14.923], [0.198, 5.564, 15.326], [4.097, 6.674, 14.367], [2.857, 8.028, 14.318], [1.656, 4.764, 16.723], [10.471, 7.088, 16.827], [6.296, 6.522, 16.655]]}, "structure_after_r2SCAN": {"cell_angstrom": [10.5, 10.5, 28.0], "elements": "O Si O O Si Si O O O O O Si O Si O Si O O Si O O O O Si Si O Si O Si O Si O O O Si Si O O Si O O O Si O Si O Si Si Si O O O Si Si O O O Si O O O O O O O Si O O O O O O O O O Hf Hf O O O O O O O O Hf O O O O O O O Hf O O O O O O Hf Hf O O O O Hf O Hf Hf O O O Hf Hf O O O O Hf O O O Hf O Hf O O O Hf Hf Hf O Hf O Hf O Hf Hf Hf Hf O O Hf O O Lu Nb O O Lu O Nb O O O", "tags": "100000110010011000101101101111001010101110010001001100001110001000001010212211122222122112221212211112211111122111121221112122222222221111221111111111111111", "positions_angstrom": [[8.352, 9.508, 9.63], [5.124, 1.172, 6.225], [5.323, 3.706, 8.563], [8.865, 1.651, 5.928], [7.66, 2.62, 6.447], [10.136, 1.412, 6.898], [9.283, 0.968, 13.442], [3.972, 0.412, 10.495], [8.237, 4.099, 6.194], [4.528, 6.225, 8.569], [0.01, 8.496, 12.086], [8.641, 9.618, 8.055], [7.549, 8.554, 5.203], [2.346, 2.872, 13.51], [2.974, 2.964, 12.012], [0.167, 6.698, 8.589], [8.772, 8.165, 7.353], [3.753, 8.69, 9.03], [3.005, 10.064, 9.438], [9.89, 0.076, 7.776], [9.536, 4.038, 10.077], [2.378, 4.268, 14.282], [0.75, 8.021, 7.793], [9.558, 7.353, 11.502], [1.359, 9.33, 11.763], [2.434, 0.303, 8.088], [7.205, 8.762, 10.517], [8.03, 7.86, 11.556], [2.201, 3.767, 10.838], [3.312, 4.552, 9.999], [5.025, 7.752, 8.613], [9.002, 6.321, 5.384], [6.2, 1.762, 10.247], [10.246, 2.674, 7.926], [-0.029, 1.396, 12.397], [6.013, 2.256, 8.76], [1.119, 0.273, 12.422], [3.163, 4.462, 7.165], [10.382, 2.729, 9.578], [0.956, 4.516, 11.614], [6.254, 9.805, 11.255], [3.552, 1.296, 5.844], [1.809, 5.321, 6.863], [2.625, 8.615, 12.454], [9.44, 5.14, 6.412], [1.423, 5.681, 8.416], [2.34, 0.419, 6.479], [9.783, 4.437, 11.654], [8.935, 7.883, 5.744], [7.305, 10.165, 7.33], [1.659, 9.591, 10.205], [0.732, 2.527, 13.343], [4.047, 4.688, 8.557], [1.264, 8.144, 6.243], [5.156, 1.198, 7.863], [0.493, 4.634, 6.143], [6.268, 7.819, 9.625], [5.435, 0.695, 11.217], [10.032, 1.643, 10.819], [9.471, 5.82, 7.89], [0.996, 1.225, 6.073], [10.416, 8.448, 5.34], [9.495, 5.922, 12.265], [2.024, 6.709, 5.997], [6.22, 2.295, 5.735], [6.49, 9.203, 6.282], [7.465, 2.416, 8.051], [5.609, 8.139, 7.137], [10.161, 7.068, 10.035], [2.268, 9.375, 5.956], [1.494, 2.809, 9.741], [5.518, 10.246, 5.547], [4.028, 4.821, 22.574], [1.316, 9.561, 15.176], [6.513, 10.07, 20.807], [7.988, 3.07, 22.194], [6.797, 4.628, 16.008], [2.811, 2.504, 18.243], [8.517, 5.083, 15.336], [1.263, 3.067, 20.808], [4.03, 8.319, 22.571], [6.51, 3.071, 20.811], [9.235, 3.079, 20.606], [4.031, 1.32, 22.571], [2.469, 9.915, 17.482], [5.398, 4.821, 21.101], [3.988, 10.072, 20.614], [5.35, 1.342, 18.968], [7.988, 1.171, 18.498], [1.263, 6.567, 20.81], [1.588, 1.315, 22.621], [9.283, 1.322, 22.56], [5.19, 8.176, 19.014], [0.149, 4.818, 21.093], [9.545, 2.718, 16.705], [6.842, 8.322, 22.622], [1.587, 4.815, 22.623], [4.561, 0.897, 16.596], [-0.003, 8.357, 18.855], [7.974, 7.757, 18.565], [1.019, 8.564, 16.925], [0.152, 8.316, 21.091], [3.984, 6.572, 20.616], [6.77, 9.742, 17.532], [7.929, 5.153, 18.176], [7.703, 1.286, 15.294], [8.601, 9.71, 18.521], [9.682, 9.985, 16.816], [9.84, 1.026, 15.557], [0.153, 1.316, 21.09], [6.843, 1.319, 22.621], [4.452, 4.095, 16.567], [8.839, 3.453, 12.543], [7.375, 2.255, 13.458], [1.039, 2.926, 17.694], [1.588, 8.318, 22.622], [3.089, 1.658, 14.278], [6.512, 6.57, 20.812], [1.265, 10.068, 20.805], [6.561, 1.066, 16.936], [6.374, 3.581, 14.378], [6.724, 3.081, 17.434], [9.281, 4.823, 22.567], [8.666, 3.065, 18.558], [9.283, 8.319, 22.562], [7.989, 6.568, 22.195], [3.983, 3.076, 20.616], [9.236, 6.571, 20.606], [6.841, 4.82, 22.624], [2.733, 3.066, 22.2], [7.989, 10.069, 22.192], [5.4, 1.32, 21.1], [9.239, 10.071, 20.606], [2.735, 10.066, 22.198], [2.522, 7.293, 16.402], [4.623, 3.161, 18.377], [-0.028, 1.751, 18.954], [9.524, 6.418, 18.44], [2.735, 6.566, 22.2], [5.401, 8.321, 21.099], [3.173, 5.346, 15.795], [5.305, 4.93, 19.036], [-0.104, 4.562, 18.874], [6.256, 6.638, 18.398], [1.122, 6.94, 14.171], [5.788, 1.358, 12.652], [4.343, 9.985, 18.449], [2.914, 0.364, 15.662], [1.21, 1.538, 16.121], [3.816, 9.459, 14.887], [0.017, 5.417, 15.105], [3.886, 6.537, 14.274], [2.691, 7.911, 14.238], [1.424, 4.643, 16.606], [10.265, 6.906, 16.673], [5.907, 6.347, 16.526]]}, "run_times": ["melt and quench of 2 cells with the learned potential PET-MAD, 64 runs (156 atoms): 2,317 to 8,830 s each on 4 vCPUs (AMD EPYC, Intel Xeon).", "r²SCAN relaxation, 128 runs (156 atoms): 82 to 700 s each on 16 vCPUs (AMD EPYC, Intel Xeon).", "HSE06 single point, 4 runs (156 atoms): 394 to 645 s each on 16 vCPUs (AMD EPYC, Intel Xeon)."]}